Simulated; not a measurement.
{"formula": "BiInSe3", "space_group": "Cmc2_1", "property": "large polarons", "method": {"name": "r²SCAN+rVV10, by Fröhlich's model and Feynman's solution of it, from the band masses, the Born charges and the vibrations at Γ, with the response to a field in r²SCAN", "program": "dft", "known_error": "In our tests on six simple semiconductors and halides, the electrons' coupling lay within 20% of the value that follows from measurements in five (listed by Devreese, arXiv:cond-mat/0004497) and was half of it in CuCl (whose measured phonon we took from memory), and holes, edges of d or f bands and compounds of Pb, Bi or Po weren't tested."}, "notes": ["Spin–orbit coupling is left out. Where an edge is made of the levels of Bi or In or Se, other than s levels, it can change that carrier's mass severalfold, and the other values change with the mass.", "Masses are in electron masses, at the polar phonons' energy from each band edge, and α is the Fröhlich coupling. The model leaves out short-range forces, which can trap a carrier whatever its α.", "Here k is in the reciprocal vectors of the cell that is given.", "The remaining notes are on the crystal's structure and ground state.", "Without spin–orbit coupling, the gap in r²SCAN+rVV10 of a compound of Pb, Bi or Po can be far wider than the real one, as it is in PbTe and Bi₂Te₃.", "With spin–orbit coupling a gap in r²SCAN+rVV10 is usually too narrow, so it needn't be nearer the real one than the gap without."], "caution": "Some of these results are doubtful; see the notes after them.", "values": {"electron_frohlich_coupling": null, "electron_polaron_binding_meV": null, "electron_polaron_mass_m_e": null, "hole_frohlich_coupling": null, "hole_polaron_binding_meV": null, "hole_polaron_mass_m_e": null, "mean_longitudinal_polar_phonon_meV": null}, "structure": {"cell": {"a": 3.973, "b": 20.005, "c": 7.055}, "sites": [["Bi", "4a", 0, 0.1527, 0], ["In", "4a", 0, 0.3497, 0.0138], ["Se", "4a", 0, 0.0824, 0.3436], ["Se", "4a", 0, 0.2397, 0.6437], ["Se", "4a", 0, 0.4256, 0.3335]], "relaxed_in": "r²SCAN+rVV10", "starting_structure": "a calculated one from the Alexandria database"}, "ground_state": {"method": "r²SCAN+rVV10", "program": "dft", "energy_above_hull_meV_per_atom": 24, "magnetic_order": "none"}, "notes_on_the_results": {"notes": ["A polar vibration is so soft that the coupling depends on small errors in the forces. The lowest polar one lies at 16 cm⁻¹, and its kinetic energy is 37% In, 32% Bi and 31% Se. Adding (2.5 meV)² to the square of each vibration's energy changes the coupling by more than our limit of 8%.", "ε∞ is 10.30 and ε₀ is 24.4, and 1/ε∞ − 1/ε₀, as a mean over directions, is 0.0534. The longitudinal polar modes that screen most lie between 12 and 25 meV. Of all this, only ε∞ counts as a value.", "Electrons, at a point near k = (0, 0.45, 0): the conductivity mass is 0.28, and α uses ⟨√m⟩² = 0.30. Summed over the polar modes, α is 0.84, and with a mean phonon of 18 meV the length √(ħ/2mω) is 26.5 Å. The polaron is bound by 15.4 meV, and its mass is 0.33. By direction and band, the masses run from about 0.17 to 0.60 or more, so one mass stands for them only roughly. Another valley at a point near k = (0.46, 1, 0.5), 0.13 eV further from the gap, is left out. None of these numbers for the electrons counts as a value, since they rest on that soft vibration.", "Holes, at a point near k = (0.18, 1, 0): the conductivity mass is 0.63, and α uses ⟨√m⟩² = 0.66. Summed over the polar modes, α is 1.22, and with a mean phonon of 18 meV the length √(ħ/2mω) is 17.9 Å. The polaron is bound by 22.3 meV, and its mass is 0.79. None of these numbers for the holes counts as a value, since they rest on that soft vibration, and since in r²SCAN+rVV10 another valley at a point near k = (0.12, 1, 0.36), or a flat stretch of the band, lies within 0.05 eV of their edge, and the model leaves that out.", "The lowest vibration at Γ, at 16 cm⁻¹, is too near zero to tell whether the crystal would distort.", "In this method a strain lowers the structure's energy, so it is mechanically unstable, and these values are for it undistorted.", "With so narrow a calculated gap, ε∞ and a light band's mass can be far off, and the polarons' values with them.", "The remaining notes are on the crystal's structure and ground state.", "Another structure of this formula, one built by analogy in space group P2_1/m, lies 22 meV per atom below the crystal."]}, "run_times": {"this_property": ["r²SCAN+rVV10 finite-difference Γ-point phonons with their ground state (10 atoms, 60 k-points): 75 s on 16 vCPUs (AMD EPYC).", "r²SCAN DFPT permittivity and Born charges with their ground state (10 atoms, 60 k-points, 270-point k-mesh for the density and further k-points of its own for the field's response): 86 s on 16 vCPUs (AMD EPYC).", "r²SCAN+rVV10 single point with band energies, 2 runs (10 atoms, 36 k-points): 15 s (bands at 98 k-points) and 17 s (bands at 99 k-points) on 16 vCPUs (AMD EPYC).", "r²SCAN+rVV10 single point with band energies, 7 runs (10 atoms, 36 k-points): from 12 s (bands at 1 k-point) to 20 s (bands at 17 k-points) on 4 vCPUs (AMD EPYC), summing to 1.9 min.", "Together these used 59 vCPU-minutes."]}}